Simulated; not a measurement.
{"formula": "Sc3Se", "space_group": "Pnma", "property": "plasma frequency and Fermi velocity", "method": {"name": "r²SCAN", "program": "The DFT code and BoltzTraP2 26.3.1", "known_error": "In our tests on 28 metals, its plasma frequencies missed the measured ones by 13% in the median and were mostly too high, most of all in the magnets Fe and FeSn, at 1.7 and 2.6 times the measured."}, "notes": ["BoltzTraP2 interpolated the bands from 460 irreducible k-points. The sums over the Fermi surface are at 300 K, without spin–orbit coupling. The plasma frequency is Drude's, unscreened. All electrons are taken to have one mean free path λ, which isn't calculated. Correlations that make electrons heavier are left out.", "These are the figures of the magnetic order that is given, and can change much with that order."], "caution": "Some of these results are doubtful; see the notes after them.", "values": {"plasma_frequency_eV": 0.79, "rms_fermi_velocity_1e5_m_per_s": 1.43, "resistivity_times_mean_free_path_1e-16_ohm_m2": 124, "lowest_plasma_frequency_eV": 0.54, "highest_plasma_frequency_eV": 0.92, "resistivity_times_mean_free_path_along_best_axis_1e-16_ohm_m2": 95.5, "resistivity_times_mean_free_path_along_worst_axis_1e-16_ohm_m2": 209}, "structure": {"cell": {"a": 6.578, "b": 8.743, "c": 6.086}, "sites": [["Sc", "4c", 0.0207, 0.25, 0.1684], ["Sc", "8d", 0.1925, 0.0477, 0.6304], ["Se", "4c", 0.3647, 0.25, 0.9196]], "relaxed_in": "r²SCAN", "starting_structure": "a calculated one from the Alexandria database"}, "ground_state": {"method": "r²SCAN", "program": "dft", "energy_above_hull_meV_per_atom": 24, "magnetic_order": "antiferromagnetic"}, "notes_on_the_results": {"notes": ["The plasma frequency is 0.92 eV along c, 0.85 along a and 0.54 along b, with a root mean square of 0.79. On their own k-mesh, these sums have 0.26 states per eV and atom at the Fermi level.", "The resistivity times λ is 95.5 × 10⁻¹⁶ Ω m² along c, 111 along a and 209 along b, with a harmonic mean of 124.", "In this method it has few carriers, whose number rests on a slight overlap of the bands, so these figures are only rough.", "The remaining notes are on the crystal's structure and ground state.", "DFT often gives a metal weak moments that the real one lacks, so this one's may not be real."]}, "run_times": {"this_property": ["r²SCAN single point with band energies, 5 runs (16 atoms, 240 k-points, spin-polarised): from 65 s (bands at 78 k-points) to 1.9 min (bands at 460 k-points) on 16 vCPUs (AMD EPYC), summing to 7.5 min.", "BoltzTraP2, band interpolation and Boltzmann transport, 3 runs (16 atoms): from 3 s (20 bands, 78 irreducible k-points) to 4 s (22 bands, 460 irreducible k-points) on 4 vCPUs (AMD EPYC), summing to 11 s.", "Together these used 2.0 vCPU-hours."]}}